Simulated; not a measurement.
{"formula": "Pa3PuO8", "space_group": "Pm-3m", "property": "magnetic ground state among collinear orders", "method": {"name": "r²SCAN+U (U = 1 eV on Pu)", "program": "dft", "known_error": "Our tests don't give its error for the magnetic order of a compound of Np or Pu, and it can choose the wrong order, or give one to a crystal that really has none. Its competing phases and elements may have used any of our builds. Put on one zero, their energies agreed within 0.13 meV per atom in nine of ten, but about one magnetic run in fifty ended in another state."}, "notes": ["The moments are spins alone, and a site's is that within a sphere whose radius is about 0.4 of its atom's shortest bond.", "The values with spin–orbit coupling rest on a further run, with no atom moved and the spins started along c. All the others leave it out. A small change in an actinide's spin doesn't show that the coupling matters little.", "The polarisation is averaged over about 0.1 eV.", "Few compounds of Pa have been made, so a missing competing phase is likelier than usual.", "A partly filled 5f shell has several states in r²SCAN, and a calculation can end in one that is up to 0.1 eV per atom above the lowest, with another gap and another ranking of the magnetic orders.", "The moments on protactinium and plutonium are the spins alone, without the orbital moment, which opposes the spin and is usually as large or larger. The real moments on protactinium and plutonium, and their order, may be quite different, or they may vanish. With five 5f electrons plutonium's real moment is about 1 μB at most, and with six it is zero, so a larger spin here doesn't mean a larger real moment."], "caution": "Some of these results are doubtful; see the notes after them.", "values": {"magnetic_order": "ferromagnetic", "kind_of_order_is_decided_in_this_method": false, "net_moment_μB_per_formula_unit": 7.0, "magnetisation_T": 0.5, "site_moments_μB": {"Pa": 0.52, "Pu": 4.43}, "spin_polarisation_at_fermi_level_percent": 96, "whole_band_gap_of_the_insulating_spin_eV": 4.12, "with_spin_orbit": {"sizes_of_spin_moments_μB": {"Pa": 0.06, "Pu": 4.23}, "net_spin_moment_μB_per_formula_unit": 5.01}, "without_it_on_the_same_k_points": {"sizes_of_spin_moments_μB": {"Pa": 0.52, "Pu": 4.43}, "net_spin_moment_μB_per_formula_unit": 7.0}, "list_of_orders": [{"order": "parallel spins", "energy_meV_per_magnetic_atom": 0}, {"order": "spins opposed in 1/6 of the Pa–Pa pairs at 3.86 Å and 1/6 of the Pa–Pu pairs at 3.86 Å", "energy_meV_per_magnetic_atom": 3.8}, {"order": "spins opposed in 1/3 of the Pa–Pa pairs at 3.86 Å and 1/4 of the Pa–Pu pairs at 3.86 Å (0.4 μB on only 2/3 of the Pa)", "energy_meV_per_magnetic_atom": 9.3}]}, "structure": {"cell": {"a": 5.461}, "sites": [["Pa", "3c", 0, 0.5, 0.5], ["Pu", "1a", 0, 0, 0], ["O", "8g", 0.256, 0.256, 0.256]], "relaxed_in": "r²SCAN+U (U = 1 eV on Pu)", "starting_structure": "a calculated one from the Alexandria database"}, "ground_state": {"method": "r²SCAN+U", "program": "dft", "energy_above_hull_meV_per_atom": 0}, "notes_on_the_results": {"notes": ["By their coarse meshes of k-points, the list's energies can be several meV off.", "The magnetic order is undecided, since the lowest states are too close to rank with confidence. One of them has opposed spins and no net moment, and the values are for another.", "This is the lowest state found from ten collinear starts. The list's distances and energies, per Pa or Pu atom, are from rougher runs with fewer k-points, on the structure relaxed from parallel spins. With the full k-points, the best other state lies 3.7 meV per Pa or Pu atom higher. The list leaves out further states, from +10.7 up.", "An order of the f orbitals shifts atoms by up to 0.02 Å, which is averaged out in the structure that is given. Before that averaging, Pu has 8 O (2 at 2.40 and 6 at 2.43 Å).", "The electrons with a U may settle in several states, and this is the lowest that a search found in this cell. The orbitals with a U have less symmetry than the starting structure, and the atoms were free to follow. A run that starts from free atoms' orbitals, with high parallel spins, ends instead in another metallic state. That lies 16 meV per atom above the lowest state that a search of the orbitals finds, with both on a starting guess that a learned potential had relaxed and DFT hadn't.", "It is a half-metal, with its gap in the minority spin. r²SCAN puts the filled 5f levels of protactinium too high and the empty ones too low, which can close a gap, and then makes its magnetic order and spin polarisation unreliable. Such salts are usually insulators, so the real crystal may well have a gap.", "Spin–orbit coupling takes the ground state's density of states at the Fermi level from 0.38 to 0.59 per eV per atom. So large a change may come from a sharp peak, and is then unreliable."]}}